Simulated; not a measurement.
{"formula": "Y2MgCu2", "space_group": "P4/mbm", "property": "surface energy and work function", "of": {"face": "(1 1 0)", "terminations": ["2 Mg, with Y at 0.85 Å beneath it as cut", "Y, with Cu at 0.54 Å beneath it as cut"]}, "method": {"name": "r²SCAN on a slab", "program": "dft", "known_error": "In our r²SCAN tests, work functions were 0.2 eV too low on average and up to 0.7 (37 faces of 16 crystals), and five elements' mean surface energies within 21% of measurement; compounds' are untested."}, "notes": ["The slab was started in the crystal's magnetic order, and no other was tried at the face.", "The surface stress is rough: in our test on one face of a metal, it went from 0.8 to 1.9 N/m with the mesh and the thickness.", "The cut breaks 20.0 Y–Mg (3.38 Å), 10.0 Mg–Cu (3.03 Å) and 10.0 Y–Cu (2.91 Å) bonds per nm², for the two new faces together.", "The slab's two sides differ, so its energy and stress are their means, and any pair of numbers is in the order of the terminations.", "The slab is bare and stoichiometric. A learned potential (PET-OMat) chose its cut and starting positions, from which r²SCAN relaxed it, with its middle held. A reconstruction may have been missed, and no other thickness was tried."], "values": {"mean_surface_energy_J_per_m2": 1.21, "work_function_eV": [3.46, 3.18], "mean_tensile_surface_stress_averaged_over_directions_N_per_m": 0.3, "outer_atoms_move_out_from_slab_middle_A": [{"Mg": -0.19}, {"Y": -0.26}]}, "structure": {"cell": {"a": 7.625, "c": 3.71}, "sites": [["Y", "4g", 0.1712, 0.6712, 0], ["Mg", "2b", 0, 0, 0.5], ["Cu", "4h", 0.379, 0.879, 0.5]], "relaxed_in": "r²SCAN", "starting_structure": "a measured one from the Crystallography Open Database", "slab": {"atoms": 20, "thickness_A": 10.8, "surface_cell": {"a": 3.71, "b": 10.78, "gamma": 90.0}}}, "ground_state": {"method": "r²SCAN", "program": "dft", "energy_above_hull_meV_per_atom": 0, "magnetic_order": "none"}, "notes_on_the_results": {"notes": ["Another cut of this face gives 1.17 J/m²."]}, "run_times": {"this_property": ["The learned potential PET-OMat, first guess at the structure, which DFT may not use (10 atoms): 10 s on 4 vCPUs (AMD EPYC).", "The learned potential PET-OMat, screening and relaxations of candidate slabs, 3 runs (at most 96 atoms): from 42 s (1 face) to 2.5 min (10 faces) on 16 vCPUs, summing to 4.0 min.", "r²SCAN relaxation in a fixed cell, 4 runs (spin-polarised, cell with vacuum): from 2.3 min to 2.7 min (both of those: 20 atoms, 40 k-points, 5 steps) on 16 vCPUs (AMD EPYC), summing to 10 min.", "r²SCAN single point, 7 runs (spin-polarised): from 63 s (10 atoms, 1,080 k-points) to 5.5 min (40 atoms, 48 k-points, cell with vacuum) on 16 vCPUs (AMD EPYC), summing to 21 min.", "Together these used 9.4 vCPU-hours.", "These runs were for 4 cuts of its faces together."]}}